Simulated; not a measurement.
{"formula": "Ba2Ga2Sn", "space_group": "C2/m", "property": "Mössbauer parameters", "of": {"nucleus": "119Sn"}, "method": {"name": "r²SCAN", "program": "dft", "known_error": "These runs use the DFT code's usual PAW data, as the ground state did."}, "notes": ["The parameters are for atoms at rest. Velocities are for the γ ray of 23.87 keV. The splitting has the sign of eQVzz, for the excited level's tabulated quadrupole moment Q of −132 mb (Stone, IAEA, INDC(NDS)-0833, 2021).", "The hyperfine field rests on the calculated magnetic order, leaves out its orbital and dipolar parts, and isn't given as a value. At Sb in Pd₂MnSb it was 15% too large (Phys. Rev. C 13, OSTI 7362589).", "The isomer shift is against CaSnO₃ or SnO₂, from the density at the nucleus by a straight line that is fitted to the measured shifts of 27 sites. How well it ranks similar crystals hasn't been tested.", "Spin–orbit coupling is left out, which can move the gradients at and beside Sn. In our tests it moved some heavy elements' by next to nothing, and Bi's in Bi₂Se₃ by over half.", "The gradients are those of the magnetic state, whose order, uneven filling of the orbitals or slight distortion can give a site a gradient or an asymmetry that the structure's symmetry forbids."], "caution": "The crystal's structure or ground state is in some doubt; see the notes after the results.", "structure": {"cell": {"a": 13.044, "b": 4.634, "c": 12.109, "beta": 113.38}, "sites": [["Ba", "4i", 0.1074, 0, 0.402], ["Ba", "4i", 0.2856, 0, 0.852], ["Ga", "4i", 0.0133, 0, 0.9063], ["Ga", "4i", 0.3939, 0, 0.3917], ["Sn", "4i", 0.4339, 0, 0.1802]], "relaxed_in": "r²SCAN", "starting_structure": "a calculated one from the Alexandria database"}, "values": {"sites": {"Sn": {"isomer_shift_mm_per_s": 1.91, "quadrupole_splitting_mm_per_s": 1.13, "Vzz_1e21_V_per_m2": -13.7, "asymmetry": 0.09, "Vzz_axis": "at 87° to its shortest bond (to Ga)", "contact_hyperfine_field_T": null}}}, "ground_state": {"method": "r²SCAN", "program": "dft", "energy_above_hull_meV_per_atom": 103, "magnetic_order": "antiferromagnetic"}, "notes_on_the_results": {"notes": ["At Sn the calculation gives a contact hyperfine field of size 0.3 T.", "The remaining notes are on the crystal's structure and ground state.", "Only some starts reach its moments, and DFT often gives such a metal moments that the real one lacks, so this one's may not be real."]}, "run_times": {"this_property": ["r²SCAN single point with electric field gradients (20 atoms, 315 k-points, spin-polarised): 6.3 min on 16 vCPUs (Intel Xeon).", "r²SCAN single point with electric field gradients on a coarser k-mesh as a check (20 atoms, 144 k-points, spin-polarised): 83 s on 16 vCPUs (Intel Xeon).", "Together these used 2.1 vCPU-hours."]}}